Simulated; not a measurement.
{"formula": "ZnMnSnSe4", "space_group": "Imma", "property": "Bader charges", "method": {"name": "r²SCAN, with Bader's analysis of the density", "program": "our DFT code", "known_error": "In our tests on over 100 crystals, our DFT code's and VASP's mean charges of an element differed by 0.01 e in the median, and by about 0.3 e at most, in perchlorates, where our DFT code's match a calculation with all the electrons."}, "notes": ["A Bader charge is not an oxidation state: in a salt it's usually smaller, and in an alloy it also counts how the atoms share the space.", "Our own script averages the atoms' charges, and gives any maximum of the density on a bond between two like atoms of a non-metal or metalloid to those atoms.", "Electrons between the atoms, as in an electride, count as an atom's unless the density has a maximum there.", "The values leave out spin–orbit coupling.", "The remaining notes are on the crystal's structure and ground state.", "Without a U, r²SCAN can turn an insulating sulfide or selenide with moments into a metal, as r²SCAN did GaV₄S₈ in our tests, though most such metals had no gap in HSE06 either.", "r²SCAN can give a metal moments that are too large, or that the real one lacks, and can choose the wrong order."], "values": {"mean_charges_e": {"Zn": 0.84, "Mn": 1.2, "Sn": 1.35, "Se": -0.85}, "mean_basin_volumes_Å3": {"Zn": 15.7, "Mn": 12.0, "Sn": 17.3, "Se": 30.3}}, "structure": {"cell": {"a": 7.661, "b": 7.832, "c": 11.081}, "sites": [["Zn", "4e", 0, 0.25, 0.6438], ["Mn", "4c", 0.25, 0.25, 0.25], ["Sn", "4a", 0, 0, 0], ["Se", "8h", 0, 0.0182, 0.2439], ["Se", "8i", 0.2495, 0.25, 0.4945]], "relaxed_in": "r²SCAN", "starting_structure": "a calculated one from the Alexandria database"}, "ground_state": {"method": "r²SCAN", "program": "our DFT code", "energy_above_hull_meV_per_atom": 46, "magnetic_order": "antiferromagnetic"}, "run_times": {"this_property": ["Our DFT code, r²SCAN single point with Bader charges (28 atoms, 160 k-points, spin-polarised): 3.3 min on 16 vCPUs (AMD EPYC)."]}}